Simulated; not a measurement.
{"formula": "Zr9Co7In14", "space_group": "Fm-3m", "property": "electric field gradients and quadrupole couplings", "method": {"name": "r²SCAN", "program": "dft", "known_error": "In our tests on 74 crystals, none a known magnet or with a U, 83 quadrupole couplings lay typically 10% from the measured ones, but small ones can be far off, and in four salts with nearly degenerate d orbitals Fe's Mössbauer splittings were mostly 1.6 to 3 times too large."}, "notes": ["The gradients are for atoms at rest. Vzz is the tensor's principal value of largest size. A coupling is the size of eQVzz/h, for the isotope's tabulated quadrupole moment Q (Stone, IAEA, INDC(NDS)-0833, 2021). A site's number counts its element's sites in the structure's order.", "Spin–orbit coupling is left out, which can move the gradients at and beside In. In our tests it moved some heavy elements' by next to nothing, and Bi's in Bi₂Se₃ by over half.", "The gradients are those of the magnetic state, whose order, uneven filling of the orbitals or slight distortion can give a site a gradient or an asymmetry that the structure's symmetry forbids. Where it makes a site's atoms differ, the largest is given. An NQR line leaves out the hyperfine field of that order, which would split it.", "The remaining notes are on the crystal's structure and ground state.", "r²SCAN puts the magnetic metals Cr, Fe and Co too low in energy beside many of their compounds, so one that has been made can seem unstable, most of all where that element is among its competing phases.", "r²SCAN can give a metal moments that are too large, or that the real one lacks, and can choose the wrong order."], "caution": "Some of these results are doubtful; see the notes after them.", "values": {"sites": {"Zr1": {"Vzz_1e21_V_per_m2": 0.0}, "Zr2": {"Vzz_1e21_V_per_m2": 1.36, "asymmetry": 0.0, "isotope": "91Zr", "quadrupole_coupling_size_MHz": 5.8, "highest_NQR_line_MHz": 1.74}, "Co1": {"Vzz_1e21_V_per_m2": 0.0}, "Co2": {"Vzz_1e21_V_per_m2": -0.32, "asymmetry": 0.0, "isotope": "59Co", "quadrupole_coupling_size_MHz": 3.3, "highest_NQR_line_MHz": 0.706}, "In1": {"Vzz_1e21_V_per_m2": 0.0}, "In2": {"Vzz_1e21_V_per_m2": -19.2, "asymmetry": 0.87, "Vzz_axis": "along ⟨110⟩", "isotope": "115In", "quadrupole_coupling_size_MHz": 358, "highest_NQR_line_MHz": 55.9}}}, "structure": {"cell": {"a": 13.278}, "sites": [["Zr", "4a", 0, 0, 0], ["Zr", "32f", 0.3789, 0.3789, 0.3789], ["Co", "4b", 0.5, 0.5, 0.5], ["Co", "24e", 0.2776, 0, 0], ["In", "8c", 0.25, 0.25, 0.25], ["In", "48h", 0, 0.1707, 0.1707]], "relaxed_in": "r²SCAN", "starting_structure": "a calculated one from the Materials Project"}, "ground_state": {"method": "r²SCAN", "program": "dft", "energy_above_hull_meV_per_atom": 17, "magnetic_order": "ferromagnetic"}, "notes_on_the_results": {"notes": ["By Löwdin's projections, In2's p orbital along the axis of Vzz holds 0.93 electrons, and the two across it 0.68 each on average. These counts move charge from anions to cations, so they compare only between sites with like neighbours, and to about 0.03 electron. In our tests such counts followed large changes of a gradient, but not always those of about 10%.", "At Zr2 and Co2, a coarser mesh of k-points may change the gradient by up to a quarter, or by 0.04 × 10²¹ V/m² where it is small.", "Where the asymmetry is near 1, Vzz's sign and axis say little."]}, "run_times": {"this_property": ["r²SCAN single point with electric field gradients, 2 runs (30 atoms, spin-polarised): 58 s (5×5×5 k-mesh) and 84 s (6×6×6 k-mesh) on 16 vCPUs (AMD EPYC).", "r²SCAN single point (30 atoms, 6×6×6 k-mesh, spin-polarised): 1.7 min on 16 vCPUs (AMD EPYC).", "Together these used 66 vCPU-minutes."]}}